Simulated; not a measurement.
{"formula": "Ca3AgAu2", "space_group": "Cmmm", "property": "optical response and colour of a metal", "method": {"name": "r²SCAN", "program": "dft", "known_error": "In our tests on 21 metals, its reflectance near 633 nm missed the measured one by 4 percentage points in the median, but by 19 to 28 in copper, TiN and AuAl₂, and in an earlier test by 38 in VN."}, "notes": ["The spectrum is that of independent particles, without local fields or spin–orbit coupling. The free electrons' damping isn't calculated, but taken as 0.1 eV. The transitions between bands are smeared by 0.1 eV, and their lifetimes, which would smooth peaks and dips, are left out.", "A reflectance is a flat surface's at normal incidence, and the colour is that of its mirror reflection in daylight. They and ε are means over polarisations. The film is free-standing and has that mean ε, and the sunlight is AM1.5G. The sphere is far smaller than the wavelength, and a value for a range is a mean over photon energy.", "r²SCAN puts the filled d bands of Au too high, so any transitions from them begin too low, in a true metal by some tenths of an eV.", "The lowest plasmon is taken as the first energy at which ε₁ rises through zero with an ε₂ under 2, or under 5 if that zero is sharp. The strongest peak of energy loss can lie far higher. Over 8 eV ε₁ often grazes zero, so the plasmon can be many eV wide, and another zero could have counted. Its energy hasn't been tested against measurement."], "structure": {"cell": {"a": 5.136, "b": 15.45, "c": 3.622}, "sites": [["Ca", "2a", 0, 0, 0], ["Ca", "4i", 0, 0.3286, 0], ["Ag", "2c", 0.5, 0, 0.5], ["Au", "4j", 0, 0.1612, 0.5]], "relaxed_in": "r²SCAN", "starting_structure": "a calculated one from the Alexandria database"}, "values": {"unscreened_plasma_energy_of_free_electrons_eV": 6.28, "least_unscreened_plasma_energy_over_polarisations_eV": 6.17, "polarisation_of_plasmon_and_onset": "none, as they are those of the mean ε", "lowest_plasmon_eV": 10.56, "interband_onset_eV": null, "reflectance_percent": {"450 nm": 45, "550 nm": 55, "633 nm": 58, "650 nm": 58}, "permittivity_at_633_nm": {"ε1": -5.8, "ε2": 8.0}, "interband_ε2": {"0.5 eV": 17, "0.75 eV": 4.7, "1 eV": 2.3, "1.25 eV": 2.4, "1.5 eV": 5.0, "2 eV": 7.3, "3 eV": 5.1, "5 eV": 4.8}, "plasmonic_quality_−ε1/ε2_at_633_nm": 0.72, "colour_CIELAB": {"L*": 79, "a*": -2, "b*": 9, "C*": 9}, "sunlight_absorbed_by_an_opaque_piece_percent": 31, "daylight_through_a_10_nm_film_percent": 48, "width_of_hyperbolic_range_eV": 0.0, "absorption_of_a_small_sphere_in_water_um2_per_um3": {"400 to 700 nm": 41, "700 to 1350 nm": 7.8}, "mean_interband_ε2_from_800_to_2500_nm": 4.7}, "ground_state": {"method": "r²SCAN", "program": "dft", "energy_above_hull_meV_per_atom": 34, "magnetic_order": "none"}, "notes_on_the_results": {"notes": ["The free electrons' plasma energy is 6.28 eV (6.5 along a, 6.2 along b and 6.2 along c). The mean ε₁ first rises through zero at 3.85 eV, but with an ε₂ of 3.1 that is too damped to count as a plasmon. With such a loss a zero counts only if its width is under a fifth of its energy, and this one's width is 1.31 eV. The lowest zero that is sharp, or has little loss, is the plasmon at 10.56 eV.", "Up to 8 eV, the mean ε₂ of the transitions between bands has local peaks of 7.7 at 1.9 eV and 5.2 at 4.9 eV. It is already over 1 at 0.3 eV, the lowest energy that is looked at, so no onset is given. A clear window, in which it stays under 1 just above the plasmon, is looked for only where the plasmon lies under 5 eV.", "At 633 nm, depending on the polarisation, it reflects 55% along a, 55% along b and 64% along c, a contrast of 9 points.", "Between 0.5 and 5 eV, a small sphere of it in water absorbs with its most prominent peak at 3.41 eV, where its cross-section for each volume is 73 μm² per μm³ and ε is −1.4 + 3.7i. The sphere's plasmon needs ε₁ near −3.5 and a small ε₂.", "From 3.80 eV to 3.97 eV, ε₁ is negative for one polarisation and positive for another, and that is the widest of several such stretches. But to count as hyperbolic it has to be larger in size than ε₂ in both, and no such range is 0.05 eV wide. Within that stretch it comes nearest at 3.87 eV, where ε is 0.33 + 3.1i along a, 0.39 + 3.0i along b and −0.37 + 3.3i along c."]}, "run_times": {"this_property": ["r²SCAN single point with independent-particle optics (6 atoms, 384 k-points, 192-point k-mesh for the optics, 102 bands, k·p interpolation between the k-points): 57 s on 4 vCPUs (AMD EPYC)."]}}